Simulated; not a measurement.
{"formula": "CaRu4P12", "space_group": "Im-3", "property": "relaxed structure and formation energy", "method": {"name": "r²SCAN", "program": "dft", "known_error": "On compounds other than oxides and halides in our tests, it missed measured formation enthalpies by 0.06 eV per atom and volumes by 1.6% on average. Its competing phases and elements may have used one too. Put on one zero, their energies agreed within 0.13 meV per atom in nine of ten, but about one magnetic run in fifty ended in another state."}, "notes": ["A learned potential took the relaxation's first steps, and DFT finished it. No distortion of lower symmetry was looked for, except any that an order of spins or orbitals brings, so the crystal may be unstable against one.", "The hull is built from a list of measured and predicted phases of these elements, in the same method. Most of those were relaxed by a learned potential and then loosely by DFT, which in a few left the potential's cell as it was.", "In our tests the cohesive energies of 22 transition metals missed by 0.4 eV per atom on average, and a compound carries its elements' errors in proportion.", "The states at the Fermi level are averaged over about 0.1 eV.", "The formation energy is relative to fcc Ca, hcp Ru and black P (measured enthalpies usually start from red P or else from white P, which lies higher).", "Our list of phases has no other structure of this formula, so none was compared."], "structure": {"cell": {"a": 8.059}, "sites": [["Ca", "2a", 0, 0, 0], ["Ru", "8c", 0.25, 0.25, 0.25], ["P", "24g", 0, 0.1426, 0.3589]], "relaxed_in": "r²SCAN", "before_relaxation": {"source": "a calculated one from the Alexandria database", "space_group": "Im-3", "cell": {"a": 8.088}, "sites": [["Ca", "2a", 0, 0, 0], ["Ru", "8c", 0.25, 0.25, 0.25], ["P", "24g", 0, 0.1429, 0.3591]]}}, "values": {"formation_energy_eV_per_atom": -0.674, "energy_above_hull_meV_per_atom": 29, "cohesive_energy_eV_per_atom": 4.67, "band_gap_eV": 0.0, "states_at_fermi_level_per_eV_per_atom": 0.2, "unenhanced_sommerfeld_coefficient_mJ_per_K2_per_mol_of_atoms": 0.48, "density_g_per_cm3": 5.18, "volume_Å3_per_atom": 15.39, "magnetic_order": "none", "dimensions_of_bonding": 3, "is_polar": false, "nearest_neighbours_Å": {"P–P": 2.27, "Ru–P": 2.36, "Ca–P": 3.11}, "neighbours": {"Ca": "12 P at 3.11 Å", "Ru": "6 P at 2.36 Å [RuP₆ octahedron, angles 82 to 98°]", "P": "2 P at 2.27 and 2.30 Å, 2 Ru at 2.36 Å and 1 Ca at 3.11 Å"}, "shortest_distances_of_other_pairs_Å": {"Ca–Ru": 3.49}, "lowest_mixture_of_other_formulas": [{"formula": "RuP3", "space_group": "P-1", "share_of_atoms": 0.565, "formation_energy_eV_per_atom": -0.606, "structure_is_from": "the Materials Project"}, {"formula": "RuP2", "space_group": "Pnnm", "share_of_atoms": 0.282, "formation_energy_eV_per_atom": -0.69, "structure_is_from": "the Materials Project"}, {"formula": "Ca5P8", "space_group": "C2/m", "share_of_atoms": 0.153, "formation_energy_eV_per_atom": -1.081, "structure_is_from": "the Materials Project"}], "energy_above_that_mixture_meV_per_atom": 29}, "notes_on_the_results": {"notes": ["Through its 12 P, Ca shares faces with 8 Ru. Through its 6 P, Ru shares faces with 2 Ca, and corners with 6 Ru (Ru–P–Ru 117°).", "The relaxed crystal is itself among the listed phases, one from Alexandria.", "No moments survive from a start with parallel spins."]}, "run_times": {"relaxation_and_ground_state": ["The learned potential PET-MAD, first guess at the structure, which DFT may not use (17 atoms): 13 s on 4 vCPUs (AMD EPYC).", "r²SCAN single point, 4 runs (17 atoms): from 10 s (5×5×5 k-mesh, light settings) to 14 s (32 k-points, spin-polarised) on 4 vCPUs (AMD EPYC), summing to 50 s.", "r²SCAN relaxation (17 atoms, 6×6×6 k-mesh, 5 steps): 8 s on 16 vCPUs (AMD EPYC).", "r²SCAN single point with band energies (17 atoms, 6×6×6 k-mesh, bands at 57 k-points): 8 s on 16 vCPUs (AMD EPYC).", "Together these used 8.5 vCPU-minutes."]}}